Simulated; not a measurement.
{"formula": "Rb3Ce2ThSe6", "space_group": "C2/m", "property": "electric field gradients and quadrupole couplings", "method": {"name": "r²SCAN+rVV10", "program": "dft", "known_error": "In our tests on 74 crystals, none a known magnet or with a U, 83 quadrupole couplings lay typically 10% from the measured ones, but small ones can be far off, and in four salts with nearly degenerate d orbitals Fe's Mössbauer splittings were mostly 1.6 to 3 times too large."}, "notes": ["The gradients are for atoms at rest. Vzz is the tensor's principal value of largest size. A coupling is the size of eQVzz/h, for the isotope's tabulated quadrupole moment Q (Stone, IAEA, INDC(NDS)-0833, 2021). A site's number counts its element's sites in the structure's order.", "Spin–orbit coupling is left out, which can move the gradients at and beside Ce and Th. In our tests it moved some heavy elements' by next to nothing, and Bi's in Bi₂Se₃ by over half.", "We haven't compared a gradient at Th with measurement, so the known error doesn't cover it.", "The gradients are those of the magnetic state, whose order, uneven filling of the orbitals or slight distortion can give a site a gradient or an asymmetry that the structure's symmetry forbids. Where it makes a site's atoms differ, the largest is given. An NQR line leaves out the hyperfine field of that order, which would split it.", "The remaining notes are on the crystal's structure and ground state.", "r²SCAN leaves the 4f electron of trivalent Ce at the Fermi level, which can make an insulator a metal. A partly filled 4f shell has several states in r²SCAN, and a calculation can end in one that is up to 0.1 eV per atom above the lowest.", "r²SCAN+rVV10 can give a metal moments that are too large, or that the real one lacks, and can choose the wrong order."], "caution": "Some of these results are doubtful; see the notes after them.", "values": {"sites": {"Rb1": {"Vzz_1e21_V_per_m2": -4.23, "asymmetry": 0.04, "Vzz_axis": "at 43° to its shortest bond (to Se)", "isotope": "87Rb", "quadrupole_coupling_size_MHz": 13.7, "highest_NQR_line_MHz": 6.83}, "Rb2": {"Vzz_1e21_V_per_m2": -4.15, "asymmetry": 0.0, "Vzz_axis": "at 43° to its shortest bond (to Se)", "isotope": "87Rb", "quadrupole_coupling_size_MHz": 13.4, "highest_NQR_line_MHz": 6.7}, "Ce": {"Vzz_1e21_V_per_m2": null}, "Th": {"Vzz_1e21_V_per_m2": 6.41, "asymmetry": 0.04, "isotope": "229Th", "quadrupole_coupling_size_MHz": 482, "highest_NQR_line_MHz": 145}, "Se1": {"Vzz_1e21_V_per_m2": -0.35, "asymmetry": 0.2}, "Se2": {"Vzz_1e21_V_per_m2": -0.43, "asymmetry": 0.23}}}, "structure": {"cell": {"a": 7.554, "b": 13.075, "c": 8.301, "beta": 107.65}, "sites": [["Rb", "2a", 0, 0, 0], ["Rb", "4g", 0, 0.3307, 0], ["Ce", "4h", 0, 0.1662, 0.5], ["Th", "2d", 0, 0.5, 0.5], ["Se", "4i", 0.2439, 0, 0.7063], ["Se", "8j", 0.2309, 0.3372, 0.7052]], "relaxed_in": "r²SCAN+rVV10", "starting_structure": "a calculated one from the Alexandria database"}, "ground_state": {"method": "r²SCAN+rVV10", "program": "dft", "energy_above_hull_meV_per_atom": 16, "magnetic_order": "antiferromagnetic", "kind_of_order_is_decided_in_this_method": false}, "notes_on_the_results": {"notes": ["In 10²¹ V/m², Vzz comes out as +2.95 (asymmetry 0.01) at Ce. That isn't given as a value, since the f shell may be partly filled, and this calculation can't be relied on for which of its orbitals are filled.", "At Th, Se1 and Se2, a coarser mesh of k-points may change the gradient by up to a quarter, or by 0.04 × 10²¹ V/m² where it is small.", "The remaining notes are on the crystal's structure and ground state.", "The magnetic order is undecided, since the lowest states are too close to rank with confidence.", "The ground state's Fermi level lies about 0.3 eV above a gap of about 0.5 eV, with 2 electrons between them for every 24 atoms."]}, "run_times": {"this_property": ["r²SCAN+rVV10 single point with electric field gradients, 2 runs (24 atoms, spin-polarised): 9.1 min (147 k-points) and 18 min (252 k-points) on 16 vCPUs (Intel Xeon)."]}}